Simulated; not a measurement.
{"formula": "FeRu2Ir3", "space_group": "P2_1/m", "property": "Mössbauer parameters", "of": {"nucleus": "99Ru"}, "method": {"name": "r²SCAN", "program": "dft", "known_error": "In our tests its isomer shifts missed 11 measured ones by 0.06 mm/s on average, of a range of 1.9."}, "notes": ["The parameters are for atoms at rest. Velocities are for the γ ray of 89.4 keV. The coupling is eQVzz, for the excited level's tabulated quadrupole moment Q of +231 mb (Stone, IAEA, INDC(NDS)-0833, 2021). A site's number counts its element's sites in the structure's order.", "The hyperfine field rests on the calculated magnetic order, leaves out its orbital and dipolar parts, which can be as large, and isn't given as a value. In our tests on two oxides, with parallel spins, it was 0.9 and 2.9 times the measured one.", "The isomer shift is against Ru metal, from the density at the nucleus by a straight line that is fitted to the measured shifts of 11 sites. Four of those are complex ions, which we calculated in salts of our own choice. We haven't compared this nucleus's calculated couplings with measured ones.", "Spin–orbit coupling is left out, which can move the gradients at and beside Ir. In our tests it moved some heavy elements' by next to nothing, and Bi's in Bi₂Se₃ by over half.", "The gradients are those of the magnetic state, whose order, uneven filling of the orbitals or slight distortion can give a site a gradient or an asymmetry that the structure's symmetry forbids.", "The remaining notes are on the crystal's structure and ground state.", "r²SCAN puts the magnetic metals Cr, Fe and Co too low in energy beside many of their compounds, so one that has been made can seem unstable, most of all where that element is among its competing phases.", "r²SCAN can give a metal moments that are too large, or that the real one lacks, and can choose the wrong order."], "values": {"sites": {"Ru1": {"isomer_shift_mm_per_s": -0.11, "quadrupole_coupling_mm_per_s": 0.13, "Vzz_1e21_V_per_m2": 1.66, "asymmetry": 0.76, "Vzz_axis": "along its bonds to Fe and Ir", "contact_hyperfine_field_T": null}, "Ru2": {"isomer_shift_mm_per_s": -0.1, "quadrupole_coupling_mm_per_s": 0.17, "Vzz_1e21_V_per_m2": 2.23, "asymmetry": 0.69, "Vzz_axis": "along b", "contact_hyperfine_field_T": null}}, "mean_isomer_shift_mm_per_s": -0.1}, "structure": {"cell": {"a": 5.372, "b": 3.787, "c": 8.059, "beta": 90.38}, "sites": [["Fe", "2e", 0.1287, 0.25, 0.2506], ["Ru", "2e", 0.1222, 0.25, 0.5813], ["Ru", "2e", 0.6237, 0.25, 0.92], ["Ir", "2e", 0.1233, 0.25, 0.9152], ["Ir", "2e", 0.6255, 0.25, 0.2481], ["Ir", "2e", 0.6308, 0.25, 0.5838]], "relaxed_in": "r²SCAN", "starting_structure": "a calculated one from the Alexandria database"}, "ground_state": {"method": "r²SCAN", "program": "dft", "energy_above_hull_meV_per_atom": 77, "magnetic_order": "antiferromagnetic"}, "notes_on_the_results": {"notes": ["At Ru1, a coarser mesh of k-points changes the quadrupole coupling by 0.01 mm/s.", "At Ru1 the calculation gives a contact hyperfine field of size 0.2 T.", "At Ru2 the calculation gives a contact hyperfine field of size 2.3 T.", "By Löwdin's projections, Ru1's d orbitals hold 7.27 electrons, and dxy + dx²−y² − (dxz + dyz)/2 − dz² is 0.00, with z along the axis of Vzz; Ru2's d orbitals hold 7.24 electrons, and dxy + dx²−y² − (dxz + dyz)/2 − dz² is +0.01, with z along the axis of Vzz. These counts move charge from anions to cations, so they compare only between sites with like neighbours, and to about 0.03 electron. A positive imbalance makes Vzz more positive, but uneven p orbitals, which aren't counted, often outweigh it."]}, "run_times": {"this_property": ["r²SCAN single point with electric field gradients, 2 runs (24 atoms, spin-polarised): 2.6 min (264 k-points) and 4.8 min (560 k-points) on 16 vCPUs (Intel Xeon).", "r²SCAN single point (24 atoms, 264 k-points, spin-polarised): 2.9 min on 16 vCPUs (Intel Xeon).", "Together these used 2.7 vCPU-hours."]}}